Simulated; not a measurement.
{"material": "amorphous SiO₂/largely crystalline HfO₂ with an oxide layer of 50% Rb and 50% Sr, at 10.9×10¹⁴ cations/cm²", "family": "thinner and thicker dipole layers between amorphous silica and largely crystalline hafnia", "design": {"dopant": "Rb", "codopant": "Sr", "share": 50, "cations": 12}, "added_cations_1e14_per_cm2": {"Rb": 5.44, "Sr": 5.44}, "method": "Learned potentials made this structure. NEP89 quenched the two films, and PET-MAD relaxed them, and then, with every mass set to 25 u, melted the middle of the stack at 5000 K, held it at 3200 K for 4.5 ps, cooled it to 1400 K in 9 ps and then to 100 K, and relaxed it. r²SCAN at 500 eV (PAW, Γ point, dipole correction) then relaxed it for up to 12 steps, towards 0.12 eV/Å. Atoms tagged 0 stayed where the potentials put them, and those tagged 2 moved as one body. The undoped stacks' and crystalline oxides' values were calculated beforehand in the DFT code, with the same PAW files. A threshold shift is the vacuum step of a blank, which is the same stack with a layer of HfO₂, less this stack's. The blank's layer has as many cations as this one. What HSE06 adds to the blank is taken from a blank with eight. No cell was tested for whether bonds still join the silica to the hafnia.", "check_against_measurements": "At this dose the method failed its check. With La, Al and Y, mean shifts from the blank were 0.37 V off, where predicting no shift gives 0.29, though the three came out in the measured order. From the stack with no layer, which wasn't the check's zero, they were 0.20 V off. The measured values were interpolated or scaled from other doses, and the other elements and quantities are unchecked at this one. No measured shift was compared for Rb. Measured with Sr alone, in other stacks: the most negative of five caps of unknown dose (Kirsch et al., Applied Physics Letters, 2008), whose shifts were 0.25 to 0.6 V in size (Sivasubramani et al., VLSI Symposium 2007).", "limits": "There is no silicon channel, gate metal or fixed charge, and the layer was put at the interface by hand. The potentials have no explicit long-range electrostatics. PET-MAD's energies favour large dipoles more than r²SCAN's do, so it probably exaggerates differences between layers. The slab's free faces can set its gap. The melt's height is fixed by an assumed volume for each oxide, which the added thickness mostly repeats.", "note": "This is one small glass. Its step scatters from glass to glass by 0.6 to 1.2 V, depending on the layer, so only the mean of many is a prediction. A state's shares are as the DFT code divides it among the atoms, and another division would give other shares.", "zero_of_the_shifts": "The blank only adds HfO₂ to HfO₂, which should shift nothing, yet its vacuum step lies 0.41 ± 0.05 V from that of the stack with no layer, for an unknown cause. So the zero of these shifts is unsure by about that much, and those from the blank were mostly more negative than the measured ones.", "threshold_shift_of_all_cells_V": {"mean": -2.36, "standard_error": 0.113, "cells": 120, "mean_from_the_stack_with_no_layer": -1.944}, "r2SCAN": {"vacuum_step_hafnia_less_silica_eV": -1.074, "slab_gap_eV": 4.047, "highest_filled_state_shares": {"Si": 0.0, "O": 0.93, "Hf": 0.02, "Sr": 0.03, "Rb": 0.02}, "lowest_empty_state_shares": {"Si": 0.0, "O": 0.39, "Hf": 0.61, "Sr": 0.0, "Rb": 0.0}, "threshold_shift_V": -0.646, "largest_force_left_eV_per_angstrom": 0.08, "dopants": {"Rb": {"effective_coordination_number": 5.35, "oxygen_bond_angstrom": 2.86, "share_of_its_oxygens_on_Si": 0.65, "share_of_its_oxygens_on_Hf": 0.38}, "Sr": {"effective_coordination_number": 4.77, "oxygen_bond_angstrom": 2.487, "share_of_its_oxygens_on_Si": 0.59, "share_of_its_oxygens_on_Hf": 0.45}}, "Si_O_Si_bridges": 42, "oxygens_on_one_Si": 12, "O_O_bonds": 0}, "structure_from_the_learned_potentials": {"cell_angstrom": [10.5, 10.5, 31.0], "elements": "Si O O Si Si O O O O Si O O O Si O Si O Si O O O O Si O Si Si Si Si O O Si O O O Si Si Si Si O O O O Si O O O Si O O O O O O O O Si O O O O O O O O O Si O Si O Si O Si O O O Hf O O Hf O Hf Hf Hf O O Hf Hf O Hf O O O Hf O Hf O O O O O Hf Hf O O Hf O Hf O O O O O O Hf Hf O O Hf O O O O O Hf O Hf O O O Hf O Hf O O O Hf Hf O O Hf O O O O O Sr Sr Rb O Rb Rb Sr Sr O O Rb Sr O O Rb Sr O O Rb O", "tags": "011110101110101011011100011100110011010010000101001111111101111000100001212211212121211222211211112122212211112111122122121122222212211212112121111111111111111111111", "positions_angstrom": [[6.169, 8.598, 8.663], [1.076, 10.124, 11.423], [9.764, 3.103, 9.968], [9.981, 9.946, 11.09], [7.899, 6.001, 12.119], [3.147, 6.063, 6.904], [2.431, 5.125, 11.309], [7.966, 6.501, 6.16], [5.457, 8.384, 10.063], [5.776, 8.963, 14.31], [0.22, 8.276, 16.631], [3.481, 0.656, 8.324], [6.501, 6.053, 12.895], [1.668, 5.991, 7.594], [5.846, 8.926, 12.621], [1.436, 3.488, 6.295], [1.834, 9.906, 18.02], [1.919, 8.924, 12.165], [7.749, 8.847, 8.854], [0.56, 5.155, 14.813], [5.011, 1.38, 10.321], [1.456, 7.477, 11.566], [9.06, 3.06, 6.64], [9.16, 4.525, 7.285], [2.323, 1.757, 8.511], [9.704, 4.197, 11.129], [3.957, 5.232, 11.828], [1.454, 6.213, 10.595], [2.502, 4.258, 5.282], [5.231, 5.897, 5.504], [8.727, 7.787, 9.621], [8.127, 4.587, 11.34], [0.892, 1.212, 9.033], [1.892, 6.64, 9.074], [4.809, 8.308, 11.52], [9.779, 4.62, 14.031], [6.396, 6.218, 6.648], [0.326, 9.793, 17.272], [6.425, 4.864, 7.585], [9.197, 1.808, 7.674], [8.015, 7.133, 10.957], [5.918, 7.503, 7.503], [6.14, 3.351, 7.008], [2.119, 2.193, 6.959], [5.834, 2.175, 8.078], [2.922, 2.81, 9.595], [3.899, 4.96, 5.931], [3.454, 9.156, 11.7], [10.445, 3.09, 5.7], [4.702, 3.563, 6.259], [5.015, 10.212, 14.949], [3.253, 2.069, 12.247], [0.003, 5.502, 10.606], [10.199, 3.76, 12.619], [4.425, 6.731, 11.502], [3.895, 2.512, 10.9], [4.729, 3.96, 11.184], [9.238, 0.618, 10.174], [7.493, 2.953, 6.126], [4.102, 5.233, 13.492], [9.196, 9.878, 12.46], [9.979, 8.625, 10.14], [8.866, 3.688, 14.967], [9.209, 6.753, 8.492], [0.376, 6.528, 6.673], [5.028, 0.92, 8.742], [1.615, 8.824, 13.73], [9.854, 1.72, 9.156], [5.696, 10.062, 8.242], [9.309, 6.097, 7.043], [1.32, 4.409, 7.655], [5.443, 6.044, 14.134], [7.423, 10.108, 23.901], [9.605, 9.946, 18.39], [2.169, 2.372, 25.666], [5.673, 3.744, 24.191], [7.734, 5.891, 20.494], [0.618, 8.369, 19.964], [3.925, 6.327, 25.294], [2.206, 8.854, 22.053], [2.173, 3.742, 24.193], [5.7, 10.097, 20.163], [9.172, 8.994, 24.194], [7.55, 0.644, 20.01], [5.676, 5.182, 25.717], [7.438, 2.059, 21.54], [0.673, 7.282, 21.62], [7.421, 7.582, 23.709], [0.425, 6.329, 25.294], [0.42, 7.581, 23.709], [9.173, 7.624, 25.667], [5.477, 6.316, 21.48], [2.187, 9.794, 20.026], [5.675, 10.432, 25.716], [3.897, 4.043, 17.814], [3.941, 8.616, 19.975], [9.177, 8.477, 21.946], [9.158, 3.511, 22.006], [2.17, 7.622, 25.669], [5.646, 1.086, 21.612], [2.172, 8.993, 24.195], [7.425, 6.329, 25.293], [3.918, 7.581, 23.71], [9.11, 0.922, 21.9], [0.423, 1.08, 25.291], [0.423, 10.107, 23.903], [0.292, 2.192, 21.546], [5.651, 5.301, 18.413], [5.399, 10.264, 18.298], [10.442, 5.839, 20.55], [0.419, 2.33, 23.707], [4.176, 3.652, 19.885], [10.472, 2.921, 19.72], [9.193, 4.461, 19.947], [7.272, 7.489, 21.591], [9.173, 10.432, 25.717], [3.916, 2.33, 23.708], [5.94, 4.759, 20.272], [0.425, 4.858, 23.904], [2.174, 10.431, 25.718], [2.128, 3.039, 22.009], [5.67, 2.374, 25.662], [2.396, 6.29, 21.408], [3.882, 7.514, 21.644], [2.176, 5.181, 25.718], [3.923, 1.08, 25.292], [9.17, 2.374, 25.663], [3.923, 4.857, 23.903], [5.671, 7.623, 25.665], [9.173, 3.744, 24.191], [7.382, 3.344, 19.899], [7.424, 1.08, 25.29], [3.922, 10.106, 23.904], [3.488, 0.798, 20.337], [5.186, 2.848, 16.908], [5.672, 8.994, 24.192], [3.986, 2.384, 21.47], [7.418, 2.333, 23.706], [5.72, 3.556, 22.05], [9.206, 9.974, 20.381], [9.174, 5.182, 25.717], [7.342, 8.689, 20.023], [7.424, 4.859, 23.901], [5.679, 8.806, 22.064], [4.832, 7.537, 14.483], [9.599, 8.49, 14.316], [7.239, 4.126, 16.846], [8.025, 7.498, 17.664], [5.943, 5.353, 15.433], [1.044, 1.428, 13.596], [7.151, 1.065, 12.026], [0.232, 2.919, 17.06], [0.884, 6.496, 18.27], [9.375, 4.901, 18.022], [0.129, 0.495, 16.214], [4.967, 2.608, 14.198], [2.301, 6.696, 14.926], [2.876, 5.678, 17.172], [7.229, 8.706, 14.956], [7.466, 0.532, 16.81], [3.769, 0.749, 16.927], [0.64, 0.41, 20.653], [2.484, 2.752, 17.401], [4.744, 7.694, 17.422], [9.041, 6.023, 13.32]]}, "structure_after_r2SCAN": {"cell_angstrom": [10.5, 10.5, 31.0], "elements": "Si O O Si Si O O O O Si O O O Si O Si O Si O O O O Si O Si Si Si Si O O Si O O O Si Si Si Si O O O O Si O O O Si O O O O O O O O Si O O O O O O O O O Si O Si O Si O Si O O O Hf O O Hf O Hf Hf Hf O O Hf Hf O Hf O O O Hf O Hf O O O O O Hf Hf O O Hf O Hf O O O O O O Hf Hf O O Hf O O O O O Hf O Hf O O O Hf O Hf O O O Hf Hf O O Hf O O O O O Sr Sr Rb O Rb Rb Sr Sr O O Rb Sr O O Rb Sr O O Rb O", "tags": "011110101110101011011100011100110011010010000101001111111101111000100001212211212121211222211211112122212211112111122122121122222212211212112121111111111111111111111", "positions_angstrom": [[6.169, 8.598, 8.663], [1.115, 10.117, 11.391], [9.782, 3.132, 9.893], [10.023, 9.939, 11.057], [7.895, 5.969, 12.064], [3.147, 6.063, 6.904], [2.399, 5.099, 11.321], [7.966, 6.501, 6.16], [5.44, 8.315, 10.029], [5.84, 8.85, 14.228], [0.31, 7.839, 16.438], [3.481, 0.656, 8.324], [6.471, 5.988, 12.79], [1.668, 5.991, 7.594], [5.894, 8.813, 12.549], [1.436, 3.488, 6.295], [1.811, 9.557, 17.815], [1.956, 8.917, 12.14], [7.749, 8.847, 8.854], [0.488, 5.045, 14.777], [5.005, 1.376, 10.317], [1.446, 7.472, 11.565], [9.06, 3.06, 6.64], [9.16, 4.525, 7.285], [2.323, 1.757, 8.511], [9.701, 4.205, 11.062], [3.934, 5.19, 11.817], [1.455, 6.21, 10.592], [2.502, 4.258, 5.282], [5.231, 5.897, 5.504], [8.742, 7.797, 9.612], [8.121, 4.584, 11.241], [0.892, 1.212, 9.033], [1.892, 6.64, 9.074], [4.807, 8.247, 11.486], [9.736, 4.514, 13.956], [6.396, 6.218, 6.648], [0.325, 9.351, 17.083], [6.425, 4.864, 7.585], [9.197, 1.808, 7.674], [8.051, 7.153, 10.96], [5.918, 7.503, 7.503], [6.14, 3.351, 7.008], [2.119, 2.193, 6.959], [5.834, 2.175, 8.078], [2.928, 2.823, 9.57], [3.899, 4.96, 5.931], [3.485, 9.142, 11.652], [10.445, 3.09, 5.7], [4.702, 3.563, 6.259], [5.136, 10.156, 14.793], [3.226, 2.066, 12.215], [-0.005, 5.525, 10.578], [10.198, 3.718, 12.528], [4.364, 6.695, 11.485], [3.886, 2.506, 10.877], [4.721, 3.944, 11.145], [9.257, 0.63, 10.186], [7.493, 2.953, 6.126], [4.118, 5.16, 13.47], [9.238, 9.844, 12.421], [10.009, 8.645, 10.076], [8.789, 3.514, 14.777], [9.209, 6.753, 8.492], [0.376, 6.528, 6.673], [5.028, 0.92, 8.742], [1.693, 8.81, 13.706], [9.854, 1.72, 9.156], [5.696, 10.062, 8.242], [9.309, 6.097, 7.043], [1.32, 4.409, 7.655], [5.475, 5.969, 14.078], [7.393, 9.569, 23.67], [9.597, 9.472, 18.186], [2.139, 1.833, 25.436], [5.643, 3.205, 23.96], [7.718, 5.349, 20.35], [0.624, 7.84, 19.704], [3.895, 5.788, 25.063], [2.178, 8.338, 21.823], [2.143, 3.203, 23.963], [5.656, 9.602, 19.951], [9.142, 8.455, 23.963], [7.53, 0.129, 19.789], [5.646, 4.643, 25.486], [7.407, 1.542, 21.311], [0.655, 6.77, 21.372], [7.391, 7.043, 23.479], [0.395, 5.79, 25.063], [0.39, 7.042, 23.478], [9.143, 7.084, 25.436], [5.445, 5.817, 21.256], [2.167, 9.294, 19.808], [5.645, 9.893, 25.486], [3.835, 3.678, 17.633], [3.922, 8.129, 19.753], [9.152, 7.958, 21.704], [9.129, 2.982, 21.783], [2.14, 7.083, 25.438], [5.616, 0.586, 21.379], [2.142, 8.454, 23.964], [7.395, 5.79, 25.062], [3.888, 7.042, 23.48], [9.075, 0.398, 21.688], [0.393, 0.54, 25.061], [0.393, 9.568, 23.672], [0.268, 1.657, 21.333], [5.599, 4.871, 18.257], [5.334, 9.873, 18.102], [10.432, 5.314, 20.325], [0.389, 1.791, 23.476], [4.14, 3.158, 19.67], [10.404, 2.37, 19.509], [9.158, 3.948, 19.769], [7.235, 6.988, 21.354], [9.143, 9.893, 25.486], [3.886, 1.791, 23.477], [5.912, 4.25, 20.078], [0.395, 4.319, 23.673], [2.144, 9.892, 25.487], [2.089, 2.533, 21.786], [5.64, 1.835, 25.432], [2.377, 5.787, 21.167], [3.854, 7.009, 21.414], [2.146, 4.642, 25.488], [3.893, 0.541, 25.061], [9.14, 1.835, 25.432], [3.893, 4.318, 23.673], [5.641, 7.084, 25.434], [9.143, 3.205, 23.96], [7.346, 2.83, 19.666], [7.394, 0.541, 25.059], [3.892, 9.567, 23.673], [3.437, 0.296, 20.162], [5.11, 2.544, 16.653], [5.642, 8.455, 23.962], [3.946, 1.89, 21.249], [7.388, 1.794, 23.476], [5.693, 3.041, 21.827], [9.177, 9.467, 20.175], [9.144, 4.643, 25.486], [7.29, 8.159, 19.766], [7.394, 4.32, 23.67], [5.648, 8.301, 21.839], [4.859, 7.461, 14.424], [9.66, 8.449, 14.246], [7.189, 3.782, 16.667], [8.035, 7.067, 17.298], [6.055, 5.294, 15.352], [1.046, 1.418, 13.574], [7.153, 0.899, 11.993], [0.145, 2.335, 17.006], [0.796, 5.954, 17.993], [9.32, 4.382, 17.848], [0.027, 0.003, 15.986], [5.122, 2.513, 14.003], [2.246, 6.569, 14.833], [2.889, 5.338, 16.983], [7.28, 8.543, 14.862], [7.43, 0.257, 16.766], [3.751, 0.428, 16.708], [0.612, -0.125, 20.469], [2.4, 2.401, 17.226], [4.769, 7.27, 17.289], [9.01, 5.938, 13.282]]}, "run_times": ["melt and quench of 2 cells with the learned potential PET-MAD, 64 runs (165 atoms): 2,137 to 5,387 s each on 4 vCPUs (AMD EPYC, Intel Xeon).", "r²SCAN relaxation, 121 runs (165 atoms): 129 to 1,321 s each on 16 vCPUs (AMD EPYC, Intel Xeon).", "HSE06 single point, 4 runs (165 atoms): 450 to 978 s each on 16 vCPUs (AMD EPYC, Intel Xeon)."]}